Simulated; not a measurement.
{"formula": "Ca2SiO4", "space_group": "Pnma", "property": "point defect", "of": {"defect": "P on Si's site"}, "method": {"name": "r²SCAN supercell at one k-point, searched from several starting structures in PBEsol, corrected for its size, and set against HSE06's band edges, with the energies of the states that are stable or nearly so from a larger supercell of 280 atoms", "program": "VASP 6.6.1, with our DFT code for the band edges and the permittivity, and pydefect 0.10.1 for the correction", "known_error": "Twenty donors' levels were 0.15 eV from measured ones on average, but the seven deeper than 0.1 eV were 0.4 off and the worst 1.4; formation energies were 0.5 eV off for Schottky and Frenkel pairs, nearly all in halides, and a like calculation of neutral oxygen vacancies was 0.8 eV off; those tests had no larger supercell."}, "notes": ["Charges from +1 to −1 were calculated, in a supercell of 112 atoms whose images lie 12.2 Å apart. There, at one mean-value k-point, away from Γ, VASP relaxed 15 defect structures with PBEsol, and then, with r²SCAN, the best at each charge that the defect held. A relaxation stops, often at its first step in the second functional, once it is predicted to gain under 4 meV more in the first or 8 meV in the second, and that gain is counted. One that runs out of steps may have up to 50 meV left. The size correction (after Kumagai and Oba) uses a static permittivity of 7.2 to 8.1 by axis.", "The remaining notes are on the crystal's structure and ground state.", "The gap in r²SCAN is typically 20 to 30% too narrow, by our tests."], "caution": "Some of these results are doubtful; see the notes after them.", "values": {"host_band_gap_eV": 5.93, "stable_charges": [1, -1], "transition_levels": [{"charges": "+1/-1", "above_valence_band_eV": 5.03, "below_conduction_band_eV": 0.9}], "formation_energy_with_fermi_level_at_valence_band_top_eV": {"+1": -3.68, "-1": 6.37}, "formation_energy_with_fermi_level_in_mid_gap_eV": -0.72, "growth_for_these_energies": {"favours_the_defect": "most", "chemical_potentials_from_elements_at_0_K_eV": {"P": -0.36, "Si": -2.0}, "in_equilibrium_with": ["solid CaO from the Materials Project", "solid Ca₅P₈ from the Materials Project", "solid Ca₅SiO₄(PO₄)₂ from the Materials Project"]}}, "structure": {"cell": {"a": 11.206, "b": 6.748, "c": 5.075}, "sites": [["Ca", "4a", 0, 0, 0], ["Ca", "4c", 0.2193, 0.25, 0.4903], ["Si", "4c", 0.4036, 0.25, 0.9272], ["O", "4c", 0.0391, 0.25, 0.7028], ["O", "4c", 0.4073, 0.25, 0.2475], ["O", "8d", 0.1623, 0.5555, 0.297]], "relaxed_in": "r²SCAN", "starting_structure": "a measured one from the Crystallography Open Database"}, "ground_state": {"method": "r²SCAN", "program": "our DFT code", "energy_above_hull_meV_per_atom": 0, "magnetic_order": "none"}, "notes_on_the_results": {"notes": ["Aligned by the mean electrostatic potential, HSE06's valence-band top lies 0.79 eV below r²SCAN's, and its conduction-band bottom 0.34 eV above r²SCAN's, whose gap is 4.80 eV with the supercell's settings. Unless it is said below, a deep level stays put while those edges move, so its depth changes by that edge's shift.", "With r²SCAN, VASP also relaxed the states that are stable or nearly so in a larger supercell, of 280 atoms whose images lie 16.6 Å apart, and corrected them likewise. That changed their energies by −0.02 eV at +1, 0.00 eV at 0 with the electron trapped and +0.05 eV at −1. The results include those changes, while the structures, the relaxation that follows a capture and any other state's energy are the first cell's. Counting from the valence-band top, the first cell alone gave (+1/−1) at 4.99 eV.", "The level (+1/−1) takes more than one electron at once (negative U), and there the charge 0 lies 0.10 eV higher with its electron self-trapped (and its self-interaction taken out).", "At a charge of +1, it has 4 O at 1.55 Å, where Si had 4 O at 1.63 to 1.66 Å. At a charge of −1, it has 3 O at 1.60 Å, where Si had 4 O at 1.63 to 1.66 Å (of which 1 O is now 3.31 Å away), and one O atom has moved 1.8 Å away from the defect's site.", "The following capture's numbers are only for information, and aren't settled, since one of its two states is never stable. At a charge of 0 the defect can capture a hole from the valence-band top, which frees 5.13 eV. The atoms then move, by 2.8 amu^½ Å in mass-weighted distance, and give 1.15 eV to phonons, so the emission peaks at 3.98 eV. Of that relaxation, 0.36 eV is the correction for the cell's size, mostly for the ions' polarisation beyond it. The motion and its forces are only those within the cell. By the forces that set off that motion, the phonons' mean energy is 55 meV, and so the Huang–Rhys factor is 21. That makes the band 0.59 eV wide at half its height in the cold, and 0.67 eV at 300 K. The two states' parabolas cross 3.5 eV up, which is the classical barrier to capture without light. Any error in HSE06's gap passes into these energies. This capture is at the level (+1/0), 5.13 eV above the valence-band top and 0.80 eV below the conduction-band bottom. That isn't among the levels above, since the state at a charge of 0 misses being stable by 0.10 eV where it comes nearest. In that state the electron traps itself. It is shared by two Ca, which close from 3.40 to 3.17 Å and hold 29% of its orbital each.", "With the Fermi level at the valence-band top, the formation energy is 1.45 eV at a charge of 0. By these runs that charge is never stable.", "O₂ is taken as no richer than at 1000 K and 1 bar, and all else is at 0 K. With the Fermi level less than 3.68 eV above the valence-band top its energy is below zero, so it would form until it had pushed the Fermi level back.", "Only the nearest neighbours are listed, so longer bonds may be left out. HSE06 often makes so wide a gap too narrow, by a few tenths of an eV or, in the widest, by over 2 eV, so levels may lie further from one edge or both than is given, and one just inside the true gap may be missed. The edges' error also passes into the formation energies of charged states, and of those with a shallow or localised carrier."]}, "run_times": {"this_property": ["Our DFT code, r²SCAN single point (28 atoms, 24 k-points): 14 s on 4 vCPUs (AMD EPYC).", "Our DFT code, HSE06 single point with band energies (28 atoms, 18 k-points, bands at 8 k-points): 2.5 min on 16 vCPUs (AMD EPYC).", "Our DFT code, r²SCAN single point with band energies (28 atoms, 64 k-points, bands at 4 k-points): 24 s on 4 vCPUs (AMD EPYC).", "Our DFT code, r²SCAN DFPT Γ-point phonons, permittivity and Born charges with their ground state (28 atoms, 24 k-points, further k-points of its own for the field's response): 63 s on 16 vCPUs (AMD EPYC).", "pydefect, finite-size charge corrections, 23 runs: 2 to 5 s each on 4 vCPUs, summing to 58 s.", "Its runs, timed or not, include those on the perfect crystal, and any on an element, but not those behind its hull of competing phases."]}}